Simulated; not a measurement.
{"formula": "Ta2O5", "space_group": "C2/c", "property": "point defect", "of": {"defect": "W on Ta's site"}, "method": {"name": "HSE06 supercell at one k-point, with the atoms relaxed from where r²SCAN left them after a search in PBEsol, and corrected for its size, with r²SCAN's changes of energy in a larger supercell of 168 atoms", "program": "VASP 6.6.1, with our DFT code for the band gap and the permittivities, and pydefect 0.10.1 for the correction", "known_error": "Twenty donors' levels were 0.13 eV from measured ones on average, but the eight deeper than 0.1 eV were 0.3 off and the worst 1.2; those tests had no larger supercell and no relaxation in the hybrid."}, "notes": ["Charges from +1 to −3 were calculated, in a supercell of 70 atoms whose images lie 9.7 Å apart. There, at one mean-value k-point, away from Γ, VASP relaxed 39 defect structures with PBEsol, and then, with r²SCAN, the best at each charge that the defect held. A relaxation stops, often at its first step in the second functional, once it is predicted to gain under 4 meV more in the first or 8 meV in the second, and that gain is counted. One that runs out of steps may have up to 50 meV left. The size correction (after Kumagai and Oba) uses a static permittivity of 20 to 47 by axis.", "Where W has a partly filled d or f shell, its levels are less sure, since its starting structures and spins are r²SCAN's, and a hybrid too can misplace such a shell.", "Each charge's spin was chosen in PBEsol, at a k-point that splits degenerate levels, so a higher one may be the true one. Only the nearest neighbours are listed, so longer bonds may be left out.", "The remaining notes are on the crystal's structure and ground state.", "In a wide-gap oxide of Ti, V, Nb, Ta, Mo or W, the gap in r²SCAN is typically 0 to 15% below the measured edge of absorption, by our tests."], "caution": "Some of these results are doubtful; see the notes after them.", "values": {"host_band_gap_eV": 4.7, "transition_levels": [{"charges": "+1/0", "above_valence_band_eV": 3.52, "below_conduction_band_eV": 1.18}, {"charges": "0/-1", "above_valence_band_eV": 4.02, "below_conduction_band_eV": 0.68}, {"charges": "-1/-2", "above_valence_band_eV": 4.25, "below_conduction_band_eV": 0.45}], "capture_of_a_carrier": {"charge_before": 0, "captures": "hole", "zero_phonon_line_eV": 3.52, "relaxation_energy_eV": 0.95, "mean_phonon_energy_meV": 92, "huang_rhys_factor": 10.2, "classical_barrier_to_nonradiative_capture_eV": 1.75, "emission_peak_if_radiative_eV": 2.57, "emission_width_at_300_K_eV": 0.72}}, "structure": {"cell": {"a": 12.82, "b": 4.867, "c": 5.534, "beta": 103.83}, "sites": [["Ta", "8f", 0.1403, 0.2463, 0.2653], ["O", "4e", 0, 0.1032, 0.25], ["O", "8f", 0.1103, 0.4452, 0.975], ["O", "8f", 0.2049, 0.0707, 0.6276]], "relaxed_in": "r²SCAN", "starting_structure": "a calculated one from the Open Quantum Materials Database"}, "ground_state": {"method": "r²SCAN", "program": "our DFT code", "energy_above_hull_meV_per_atom": 0, "magnetic_order": "none"}, "notes_on_the_results": {"notes": ["VASP then relaxed the perfect cell and five of the defect's structures in HSE06, on the same lattice. The perfect cell's atoms moved by up to 0.04 Å, which gained 0.08 eV, and the defect's structures were given the same moves beforehand. The valence-band top is the perfect cell's highest level, moved by r²SCAN's step from its k-point to the true top. The gap of 4.70 eV is HSE06's by our DFT code on r²SCAN's structure, plus the 0.01 eV by which relaxing widened it at the cell's k-point. These values leave out spin–orbit coupling, which narrows the ground state's gap by 0.04 eV.", "With r²SCAN, VASP also relaxed the states that are stable or nearly so in a larger supercell, of 168 atoms whose images lie 12.8 Å apart, and corrected them likewise. That changed their energies by +0.02 eV at +1, +0.02 eV at 0, +0.06 eV at −1, +0.11 eV at −2 and +0.19 eV at −3. HSE06 wasn't run in that cell, and its energies at those charges are given the same changes.", "As the Fermi level rises through the gap, the defect's charge goes from +1 to 0, then −1, then −2. (+1/0) lies 3.52 eV above the valence-band top and 1.18 eV below the conduction-band bottom. (0/−1) lies 4.02 eV above the valence-band top and 0.68 eV below the conduction-band bottom. (−1/−2) lies 4.25 eV above the valence-band top and 0.45 eV below the conduction-band bottom.", "Counting from the valence-band top, the study from r²SCAN's energies, in HSE06's gap of 4.69 eV on r²SCAN's structure, has (+1/0) at 3.64 eV; (0/−1) at 4.03 eV; (−1/−2) at 4.24 eV.", "At a charge of +1, it has 6 O at 1.76 to 2.10 Å, where Ta had 6 O at 1.83 to 2.15 Å. At a charge of 0, with one unpaired electron and 77% of the atoms' spin on one W, it has 6 O at 1.76 to 2.10 Å, where Ta had 6 O at 1.83 to 2.15 Å. At a charge of −1, with two unpaired electrons and 77% of the atoms' spin on one W, it has 6 O at 1.86 to 2.12 Å, where Ta had 6 O at 1.83 to 2.15 Å. At a charge of −2, with three unpaired electrons and 74% of the atoms' spin on one W, it has 6 O at 1.97 to 2.13 Å, where Ta had 6 O at 1.83 to 2.15 Å.", "The defect's own relaxation in HSE06 gained 0.01 eV at +1, 0.01 eV at 0, 0.05 eV at −1, 0.04 eV at −2 and 0.02 eV at −3.", "At a charge of 0 the defect can capture a hole from the valence-band top, which frees 3.52 eV. The atoms then move, by 1.8 amu^½ Å in mass-weighted distance, and give 0.95 eV to phonons, so the emission peaks at 2.57 eV. Of that relaxation, 0.36 eV is the correction for the cell's size, mostly for the ions' polarisation beyond it. The motion and its forces are only those within the cell. By the forces that set off that motion, the phonons' mean energy is 92 meV, and so the Huang–Rhys factor is 10. That makes the band 0.70 eV wide at half its height in the cold, and 0.72 eV at 300 K. The two states' parabolas cross 1.7 eV up, which is the classical barrier to capture without light. Any error in HSE06's gap passes into these energies. Stiff modes rule the phonons' mean energy, so the Huang–Rhys factor is a lower bound. In our one test, HSE06 put the emission of C in GaN 0.6 eV too low.", "The charge −1 is stable by only 0.12 eV, which is within this method's error, so it may not be stable at all. In such a compound of Ta, HSE06's gap may be too wide as well as too narrow, and the levels' depths err with it."]}, "run_times": {"this_property": ["Our DFT code, r²SCAN single point (14 atoms, 60 k-points): 4 s on 4 vCPUs (AMD EPYC).", "Our DFT code, HSE06 single point with band energies (14 atoms, 36 k-points, bands at 7 k-points): 61 s on 16 vCPUs (AMD EPYC).", "Our DFT code, r²SCAN single point with band energies (14 atoms, 120 k-points, bands at 4 k-points): 8 s on 4 vCPUs (AMD EPYC).", "Our DFT code, r²SCAN DFPT Γ-point phonons, permittivity and Born charges with their ground state (14 atoms, 60 k-points, 60-point k-mesh for the density and further k-points of its own for the field's response): 23 s on 16 vCPUs (AMD EPYC).", "pydefect, finite-size charge corrections, 51 runs: 1 to 3 s each on 4 vCPUs (AMD EPYC), summing to 1.8 min.", "Its runs, timed or not, include those on the perfect crystal, and the semilocal search for the defect's structures."]}}